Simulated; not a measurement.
{"formula": "K5Eu3Cl12", "space_group": "P-62m", "property": "relaxed structure and formation energy", "method": {"name": "r²SCAN+rVV10", "program": "dft"}, "notes": ["A learned potential took the relaxation's first steps, and DFT finished it. No distortion of lower symmetry was looked for, except any that an order of spins or orbitals brings, so the crystal may be unstable against one.", "The hull is built from a list of measured and predicted phases of these elements, in the same method. Most of those were relaxed by a learned potential and then loosely by DFT, which in a few left the potential's cell as it was.", "The states at the Fermi level are averaged over about 0.1 eV.", "A label such as K1 counts that element's sites, in the structure's order.", "The formation energy is relative to bcc K, distorted bcc Eu (antiferromagnetic in r²SCAN+rVV10) and Cl₂ molecules.", "Our list of phases has no other structure of this formula, so none was compared.", "r²SCAN puts Eu's filled 4f levels too high, which narrows the gap of a compound of divalent Eu or closes it, and its volume can be 5% too small.", "Without a U, r²SCAN+rVV10 can turn an insulating oxide or halide with moments into a metal."], "caution": "Some of these results are doubtful; see the notes after them.", "structure": {"cell": {"a": 12.645, "c": 4.291}, "sites": [["K", "2c", "1/3", "2/3", 0], ["K", "3f", 0.2873, 0, 0], ["Eu", "3g", 0.6695, 0, 0.5], ["Cl", "3f", 0.5294, 0, 0], ["Cl", "3f", 0.8176, 0, 0], ["Cl", "6k", 0.197, 0.4499, 0.5]], "relaxed_in": "r²SCAN+rVV10", "before_relaxation": {"source": "a guess, made by putting other elements into another crystal's structure, and relaxing or resizing it with learned potentials", "space_group": "P-62m", "cell": {"a": 12.9, "c": 4.301}, "sites": [["K", "2c", "1/3", "2/3", 0], ["K", "3f", 0.2845, 0, 0], ["Eu", "3g", 0.6635, 0, 0.5], ["Cl", "3f", 0.5251, 0, 0], ["Cl", "3f", 0.8088, 0, 0], ["Cl", "6k", 0.2009, 0.45, 0.5]]}}, "values": {"formation_energy_eV_per_atom": -2.544, "energy_above_hull_meV_per_atom": 0, "cohesive_energy_eV_per_atom": 3.92, "band_gap_eV": 0.0, "states_at_fermi_level_per_eV_per_atom": 0.72, "unenhanced_sommerfeld_coefficient_mJ_per_K2_per_mol_of_atoms": 1.69, "density_g_per_cm3": 3.01, "volume_Å3_per_atom": 29.71, "magnetic_order": "antiferromagnetic", "kind_of_order_is_decided_in_this_method": false, "net_moment_μB_per_formula_unit": 0.0, "dimensions_of_bonding": 3, "is_polar": false, "nearest_neighbours_Å": {"Eu–Cl": 2.77, "K–Cl": 3.06}, "neighbours": {"K1": "9 Cl (6 at 3.22 and 3 at 3.67 Å)", "K2": "7 Cl (1 at 3.06, 4 at 3.15 and 2 at 3.18 Å)", "Eu": "6 Cl (2 at 2.77, 2 at 2.78 and 2 at 2.85 Å) [EuCl₆ octahedron, angles 81 to 101°]", "Cl1": "2 Eu at 2.78 Å (101° apart) and 3 K (1 at 3.06 and 2 at 3.67 Å)", "Cl2": "2 Eu at 2.85 Å (98° apart) and 2 K at 3.18 Å", "Cl3": "1 Eu at 2.77 Å and 4 K (2 at 3.15 and 2 at 3.22 Å)"}, "lowest_mixture_of_other_formulas": [{"formula": "KCl", "space_group": "Fm-3m", "share_of_atoms": 0.5, "formation_energy_eV_per_atom": -2.288, "structure_is_from": "the Materials Project"}, {"formula": "Eu2Cl5", "space_group": "C2/c", "share_of_atoms": 0.263, "formation_energy_eV_per_atom": -2.708, "structure_is_by_analogy": true}, {"formula": "Eu6Cl13", "space_group": "C2/c", "share_of_atoms": 0.237, "formation_energy_eV_per_atom": -2.831, "structure_is_by_analogy": true}], "energy_above_that_mixture_meV_per_atom": -16}, "notes_on_the_results": {"notes": ["Through its 6 Cl, Eu shares edges with 2 Eu. That count leaves out K.", "The magnetic order is undecided, since the lowest states are too close to rank with confidence.", "r²SCAN+rVV10 can choose the wrong magnetic order in a metal."], "on_the_method": {"known_error": "On compounds with a large volume per atom in our tests, it missed measured formation enthalpies by 0.06 eV per atom and volumes by 1.7% on average. Its competing phases and elements may have used any of our builds. Put on one zero, their energies agreed within 0.13 meV per atom in nine of ten, but about one magnetic run in fifty ended in another state."}}, "run_times": {"relaxation_and_ground_state": ["The learned potential PET-OMat, first guess at the structure, which DFT may not use (20 atoms): 7 s on 4 vCPUs (Intel Xeon).", "r²SCAN+rVV10 single point (20 atoms, 24 k-points, spin-polarised): 25 s on 4 vCPUs (Intel Xeon).", "r²SCAN+rVV10 single point, 8 runs (spin-polarised): from 14 s (20 atoms, 72 k-points, light settings) to 1.8 min (40 atoms, 64 k-points, light settings) on 16 vCPUs, summing to 7.9 min.", "r²SCAN+rVV10 relaxation (20 atoms, 81 k-points, spin-polarised, 6 steps): 9.7 min on 16 vCPUs (Intel Xeon).", "r²SCAN+rVV10 single point, 4 runs (spin-polarised): from 55 s (20 atoms, 72 k-points, light settings) to 2.4 min (20 atoms, 192 k-points) on 16 vCPUs (Intel Xeon), summing to 5.5 min.", "r²SCAN+rVV10 single point with band energies (40 atoms, 96 k-points, bands at 74 k-points, spin-polarised): 6.8 min on 16 vCPUs (Intel Xeon).", "Together these used 8.0 vCPU-hours."]}}